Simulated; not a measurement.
{"material": "Fm-3m TaN(100) on P4/nmm ZrS(001)", "family": "joints between two conductors", "design": {"substrate": "ZrS", "film": "TaN Fm-3m", "fit": 1}, "method": "One abrupt interface between two stoichiometric slabs in vacuum, at 0 K, with the film strained to the substrate. Indices are on the axes of each space group's standard setting. Each crystal was relaxed beforehand in r²SCAN+rVV10 in VASP. The learned potential PET-MAD ranked its faces and endings, and with D3 chose the arrangement, and but for magnetic metals and some other magnets set the film's thinning and inner displacements and each slab's far face, which DFT holds as they are. r²SCAN+rVV10 in our DFT code (PAW, 480 eV, dipole correction) relaxed up to 6 Å on each side of the interface, and the same atoms of each slab alone, for up to three pairs of endings. The values are those of the pair with the highest work of separation less the cost of its two cuts, which is the potential's less what the bare slabs gain in DFT.", "check_against_measurements": {"summary": "The works were compared with published values for 30 pairs. The 6 pairs of solid elements, whose values rest on estimated surface energies, were 0.27 J/m² off (root mean square), but the 24 of a metal on a carbide, nitride or boride, mostly measured as liquid drops and then raised by 28% (the median by which the solid metals' calculated surface energies exceed their liquids' measured surface tensions), were 1.3 J/m² too high on average, and their differences hardly beat predicting none (1.15 against 1.26 J/m²). The work functions of 41 faces, nearly all of elements, were 0.31 eV off, and 0.11 eV too low on average. Works between other compounds, and the distance, are unchecked. About a fifth of the library was added after this comparison: most of its magnets, ordered alloys and semimetals, every crystal of over 24 atoms, and those with Pr, Nd or a noble gas.", "properties": {"work of separation": {"bar": "missed, with an error in a change of 1.18 J/m², against a bar of 0.45 and 1.44 for predicting no change", "least_change_taken_as_resolved": "1.45 J/m²"}, "contact potential": {"bar": "missed, with an error in a change of 0.41 eV, against a bar of 0.30 and 0.82 for predicting no change", "least_change_taken_as_resolved": "0.45 eV"}}}, "warnings": ["Nothing tests how far the two crystals would react in time, or whether this interface could be grown. Other faces, endings or oxygen contents can give very different values."], "substrate": {"formula": "ZrS", "space_group": "P4/nmm", "lattice_lengths_A": [3.592, 3.592, 5.526], "face": "(001)", "cells_in_the_ending": 1, "outer_planes_before_relaxing": "S, Zr at 0.6 Å, Zr at 2.7 Å", "on_the_relaxed_bare_face": "each element's outermost atom lies at a depth of 0.0 Å for S and 0.7 Å for Zr", "bare_work_function_eV": 3.38}, "film": {"formula": "TaN", "space_group": "Fm-3m", "lattice_lengths_A": [4.389, 4.389, 4.389], "face": "(100)", "cells_in_the_ending": 1, "outer_planes_before_relaxing": "TaN, TaN at 2.2 Å", "on_the_relaxed_bare_face": "each element's outermost atom lies at a depth of 0.0 Å for N and 0.4 Å for Ta", "note": "The lattice lengths are the unstrained crystal's, and the bare levels the strained film's.", "bare_work_function_eV": 2.81}, "fit": "5 cells of TaN(100) on 4 of ZrS(001), with [031] along [100], in 51.6 Å² and 108 atoms; the film is strained by +3.5% and +3.5% in the plane and −1.2% along its normal", "values": {"work_of_separation_J_per_m2": 1.3, "shortest_distance_across_A": 2.14, "contact_potential_eV": -0.57}, "standard_errors": {}, "definitions": {"work_of_separation_J_per_m2": "The energy to part the interface into two relaxed slabs, with the film still strained.", "shortest_distance_across_A": "The shortest distance between an atom of the substrate and one of the film.", "contact_potential_eV": "The film's work function less the substrate's, on the bare faces that join."}, "search": ["the learned potential PET-MAD, with D3's dispersion, relaxed 32 placings, and has a work of separation of 1.08 J/m² for this one", "ZrS ends, before relaxing and in one cell of its face, in S, Zr at 0.6 Å, Zr at 2.7 Å", "TaN ends, before relaxing and in one cell of its face, in TaN, TaN at 2.2 Å"], "other_endings": [], "bonding": "shortest distance across 2.14 Å (N–Zr, the film's atom first); contacts within 1.17 times their covalent radii and 0.7 Å of both atoms' shortest: N–Zr 1.9 per nm² at 2.14 Å, Ta–S 7.8 per nm² at 2.59–2.86 Å, Ta–Zr 3.9 per nm² at 3.26–3.30 Å", "structure": {"cell_A": [[7.184, 0.0, 0.0], [0.0, 7.184, 0.0], [0.0, 0.0, 43.2]], "symbols": "S Zr Zr S S Zr Zr S S Zr Zr S S Zr Zr S S Zr Zr S S Zr Zr S S Zr Zr S S Zr Zr S S Zr Zr S S Zr Zr S S Zr Zr S S Zr Zr S Ta N Ta N Ta N Ta N Ta N Ta N Ta N Ta N Ta N Ta N Ta N Ta N Ta N Ta N Ta N Ta N Ta N Ta N Ta N Ta N Ta N Ta N Ta N Ta N Ta N Ta N Ta N Ta N Ta N Ta N", "substrate_atoms": 48, "positions_from_the_learned_potential_A": [[1.79, 7.17, 7.57], [7.18, 1.79, 8.29], [1.8, 7.17, 10.23], [0.0, 1.79, 10.94], [1.8, 0.0, 13.26], [0.0, 1.8, 13.88], [1.8, 0.0, 15.95], [0.0, 1.8, 16.57], [1.8, 0.0, 18.79], [0.01, 1.79, 19.49], [1.81, 0.03, 22.46], [7.11, 1.79, 22.14], [1.79, 3.58, 7.57], [7.18, 5.38, 8.29], [1.8, 3.58, 10.23], [0.0, 5.38, 10.94], [1.8, 3.59, 13.26], [0.0, 5.39, 13.88], [1.8, 3.59, 15.95], [0.0, 5.39, 16.57], [1.8, 3.6, 18.86], [0.02, 5.39, 19.49], [1.8, 3.58, 21.5], [0.01, 5.34, 22.12], [5.38, 7.17, 7.57], [3.59, 1.79, 8.29], [5.39, 7.17, 10.23], [3.59, 1.79, 10.94], [5.39, 0.0, 13.26], [3.59, 1.8, 13.88], [5.39, 0.0, 15.95], [3.59, 1.8, 16.57], [5.4, 0.01, 18.86], [3.58, 1.8, 19.5], [5.37, 0.01, 21.5], [3.61, 1.88, 22.16], [5.38, 3.58, 7.57], [3.59, 5.38, 8.29], [5.39, 3.58, 10.23], [3.59, 5.38, 10.94], [5.39, 3.59, 13.26], [3.59, 5.39, 13.88], [5.39, 3.59, 15.95], [3.59, 5.39, 16.57], [5.39, 3.6, 18.85], [3.6, 5.41, 19.49], [5.38, 3.59, 21.47], [3.65, 5.39, 22.14], [0.23, 2.88, 35.33], [0.97, 5.04, 35.63], [1.17, 5.11, 33.39], [0.46, 2.96, 33.27], [0.18, 2.84, 31.14], [0.88, 4.99, 31.19], [1.04, 5.06, 29.03], [0.55, 2.95, 29.02], [0.28, 2.8, 26.86], [1.08, 5.12, 26.83], [0.79, 5.03, 24.73], [0.4, 3.02, 24.71], [1.66, 0.01, 35.33], [2.4, 2.17, 35.63], [2.61, 2.24, 33.39], [1.9, 0.09, 33.27], [1.62, 7.15, 31.14], [2.32, 2.11, 31.19], [2.61, 1.98, 29.01], [1.87, 7.06, 28.94], [1.73, 0.24, 26.76], [2.45, 2.39, 26.85], [2.8, 2.16, 24.71], [1.79, 0.01, 24.65], [4.54, 1.45, 35.33], [5.28, 3.61, 35.63], [5.48, 3.68, 33.39], [4.77, 1.52, 33.27], [4.5, 1.41, 31.14], [5.19, 3.55, 31.19], [5.59, 3.73, 29.05], [4.86, 1.56, 29.04], [4.49, 1.36, 26.9], [5.33, 3.44, 26.95], [5.42, 3.69, 24.88], [4.78, 1.49, 24.78], [5.97, 5.76, 35.33], [6.71, 0.73, 35.63], [6.92, 0.8, 33.39], [6.21, 5.83, 33.27], [5.93, 5.72, 31.14], [6.63, 0.68, 31.19], [7.02, 0.85, 29.02], [6.21, 5.96, 29.02], [5.95, 5.68, 26.88], [6.66, 0.65, 26.85], [6.88, 1.06, 24.71], [6.09, 5.85, 24.71], [3.1, 4.32, 35.33], [3.84, 6.48, 35.63], [4.05, 6.55, 33.39], [3.34, 4.4, 33.27], [3.06, 4.28, 31.14], [3.76, 6.42, 31.19], [4.06, 6.59, 29.02], [3.23, 4.3, 29.04], [3.37, 4.39, 26.89], [3.8, 6.5, 26.8], [4.06, 6.22, 24.68], [3.21, 4.26, 24.78]], "relaxed_positions_A": [[1.79, 7.17, 7.57], [7.18, 1.79, 8.29], [1.8, 7.17, 10.23], [0.0, 1.79, 10.94], [1.8, 0.0, 13.26], [0.0, 1.8, 13.88], [1.8, 0.0, 15.95], [0.0, 1.8, 16.57], [1.77, -0.03, 18.86], [-0.01, 1.83, 19.31], [1.97, -0.01, 22.2], [7.15, 1.71, 21.94], [1.79, 3.58, 7.57], [7.18, 5.38, 8.29], [1.8, 3.58, 10.23], [0.0, 5.38, 10.94], [1.8, 3.59, 13.26], [0.0, 5.39, 13.88], [1.8, 3.59, 15.95], [0.0, 5.39, 16.57], [1.82, 3.55, 18.82], [0.0, 5.26, 19.29], [1.77, 3.57, 21.42], [-0.01, 5.41, 21.88], [5.38, 7.17, 7.57], [3.59, 1.79, 8.29], [5.39, 7.17, 10.23], [3.59, 1.79, 10.94], [5.39, 0.0, 13.26], [3.59, 1.8, 13.88], [5.39, 0.0, 15.95], [3.59, 1.8, 16.57], [5.4, -0.04, 18.88], [3.58, 1.75, 19.37], [5.25, 0.03, 21.48], [3.6, 1.93, 22.1], [5.38, 3.58, 7.57], [3.59, 5.38, 8.29], [5.39, 3.58, 10.23], [3.59, 5.38, 10.94], [5.39, 3.59, 13.26], [3.59, 5.39, 13.88], [5.39, 3.59, 15.95], [3.59, 5.39, 16.57], [5.34, 3.55, 18.78], [3.59, 5.35, 19.37], [5.36, 3.57, 21.37], [3.64, 5.28, 22.03], [0.42, 2.92, 35.14], [1.16, 5.08, 35.44], [1.36, 5.15, 33.2], [0.65, 3.0, 33.08], [0.38, 2.88, 30.94], [1.08, 5.02, 31.0], [0.96, 4.99, 28.83], [0.68, 2.87, 28.75], [0.56, 2.75, 26.54], [1.25, 5.08, 26.63], [0.91, 5.06, 24.55], [0.58, 3.03, 24.38], [1.86, 0.05, 35.14], [2.59, 2.21, 35.44], [2.8, 2.27, 33.2], [2.09, 0.12, 33.08], [1.81, 7.19, 30.94], [2.51, 2.15, 31.0], [2.77, 1.96, 28.86], [1.92, 7.04, 28.68], [1.86, 0.21, 26.48], [2.67, 2.36, 26.74], [2.83, 2.15, 24.56], [1.95, -0.06, 24.34], [4.73, 1.48, 35.14], [5.47, 3.64, 35.44], [5.68, 3.71, 33.2], [4.96, 1.56, 33.08], [4.69, 1.44, 30.94], [5.39, 3.59, 31.0], [5.71, 3.73, 28.86], [5.01, 1.58, 28.82], [4.63, 1.34, 26.68], [5.58, 3.33, 26.72], [5.61, 3.75, 24.61], [4.9, 1.5, 24.61], [6.17, 5.79, 35.14], [6.91, 0.77, 35.44], [7.11, 0.84, 33.2], [6.4, 5.87, 33.08], [6.12, 5.75, 30.94], [6.82, 0.71, 31.0], [7.17, 0.85, 28.87], [6.19, 6.02, 28.79], [6.16, 5.64, 26.64], [6.81, 0.64, 26.68], [7.03, 1.01, 24.51], [6.23, 5.93, 24.47], [3.29, 4.36, 35.14], [4.03, 6.52, 35.44], [4.24, 6.58, 33.2], [3.53, 4.43, 33.08], [3.25, 4.31, 30.94], [3.95, 6.46, 31.0], [4.07, 6.68, 28.86], [3.36, 4.33, 28.87], [3.68, 4.41, 26.78], [3.98, 6.51, 26.62], [4.19, 6.26, 24.46], [3.4, 4.25, 24.7]], "largest_force_eV_per_A": 0.07}, "run_times": ["structure search with the learned potential PET-MAD and D3 (108 atoms): 261 s on 16 vCPUs (AMD EPYC).", "r²SCAN+rVV10 relaxation of a slab in our DFT code, 3 runs (48 to 108 atoms): 91 to 392 s each on 16 vCPUs (AMD EPYC, Intel Xeon).", "r²SCAN+rVV10 single point of a slab in our DFT code, 3 runs (48 to 108 atoms): 24 to 268 s each on 16 vCPUs (AMD EPYC, Intel Xeon)."]}